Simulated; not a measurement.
{"property": "energy of a planar fault in a random alloy", "host": "Ru", "host_structure": "hcp", "alloy": "Ru(1−x)Al(x) at x = 0.083", "fault": "I2 stacking fault on (0 0 0 1)", "series": ["The I2 stacking fault on (0 0 0 1) in hcp Ru(1−x)Al(x)", "The I2 stacking fault on (0 0 0 1) in hcp Ru with a guest on a twelfth of the sites of Ru"], "definition": "The energy is the excess over the same cell before it slips, for each unit of area. It's the mean over six planes, each slipped in turn, with no atoms changing places, and so with no segregation. The alloy is taken as random, in the host's structure, and needn't be stable so.", "method": "r²SCAN, with plane waves and PAW, in a leaning periodic cell of 72 atoms with no vacuum, and one fault in its 13 Å. The cell is a special quasirandom one of our own making, with as many guests in each plane, annealed so that their pairs, and the changes in those on slipping, are near a random alloy's. Its volume and c/a and atoms were relaxed. After each slip the atoms and the cell's height relaxed again. The plane waves faded out smoothly about a cutoff of 450 eV, with Gaussian smearing of 0.2 eV, and energies are taken to zero width. It was relaxed on 3×3×2 k-points, and its energy is on 6×6×4. The DFT code's search for lower electronic states ran on each final structure, on the coarser mesh, and included magnetic ones. PBEsol and RPBE repeated every slip as single points on r²SCAN's structures, at 360 and 360 eV. The structures were scaled by 0.996 for PBEsol and 1.011 for RPBE, which brings the pure host to that functional's own volume. There is no spin–orbit coupling, and no vibration or temperature. r²SCAN took 3 such cells, from different seeds, and the energy is their mean. The other methods took the first alone, and add r²SCAN's change from that to the mean. The details below are the first's.", "known_errors": "The changes from the pure host missed their check against six measured alloys, of Cu, Ag, Ni and Ge. All fell, as measured, but five fell too far, and the median error was 91% (19 mJ/m²). In Cu that can take the energy below zero, where the measured ones stay positive. The one semiconductor was GeSi, whose measured change is within its own error. Real alloys needn't be random. Denser k-meshes moved three metallic alloys' energies by about 2 mJ/m² or less, which is up to a third of a small one. Six pure metals in this short cell were within 3 mJ/m² of their own records, which is 16% for Ag. Dilute cells from different seeds can be alike, and then understate the error. ", "fault_energy_mJ_per_m2": {"r2SCAN": 450, "PBEsol": 439, "RPBE": 392}, "agreement": "The methods agree on the sign. They span 58, or 14% of their mean size.", "by_cell_r2SCAN_mJ_per_m2": [443, 446, 462], "by_slip_mJ_per_m2": {"r2SCAN": [371, 456, 438, 460, 523, 410], "PBEsol": [361, 444, 428, 448, 508, 400], "RPBE": [321, 397, 380, 399, 455, 356]}, "standard_deviation_of_single_slips_r2SCAN_mJ_per_m2": 51.3, "at_the_fault_r2SCAN": {"on_the_coarser_mesh_mJ_per_m2": 459, "expansion_along_the_normal_ang": 0.07, "bonds_across_a_plane": {"Al–Al": {"count": 0.2, "mean_ang": 2.743}, "Al–Ru": {"count": 5.7, "mean_ang": 2.691}, "Ru–Ru": {"count": 30.2, "mean_ang": 2.707}}}, "before_the_slip_r2SCAN": {"a_ang": 2.701, "c_ang": 4.288, "a_over_the_host's": 0.999, "bonds_in_the_cell": {"Al–Al": {"count": 1.0, "mean_ang": 2.735}, "Al–Ru": {"count": 70.0, "mean_ang": 2.688}, "Ru–Ru": {"count": 361.0, "mean_ang": 2.674}}, "mean_bader_charges_e": {"Ru": -0.19, "Al": 2.04}, "cell_ang": [[8.104, -4.679, 0.0], [0.0, 9.358, 0.0], [0.0, 0.0, 12.863]], "atoms_ang": ["Ru 1.375 0.795 1.071", "Ru 2.700 3.093 1.076", "Ru 4.010 0.781 1.084", "Ru 5.392 3.103 1.074", "Ru 6.745 0.776 1.086", "Al 0.000 7.787 1.072", "Ru 1.361 5.452 1.065", "Ru 2.714 -1.575 1.073", "Ru 4.047 5.457 1.080", "Ru 5.409 -1.567 1.063", "Ru 6.757 -3.902 1.080", "Ru 0.004 3.112 1.074", "Al 2.709 1.575 3.277", "Ru 4.070 3.921 3.188", "Ru 5.429 1.565 3.180", "Ru 6.747 3.906 3.213", "Ru -0.004 6.240 3.246", "Ru 1.356 -0.776 3.236", "Ru 2.700 6.233 3.189", "Ru 4.054 -0.787 3.227", "Ru 5.396 -3.124 3.215", "Ru 6.764 -0.778 3.204", "Ru -0.011 1.566 3.215", "Ru 1.342 3.908 3.209", "Ru 1.345 0.778 5.409", "Ru 2.680 3.134 5.408", "Ru 4.046 0.769 5.374", "Al 5.395 3.117 5.356", "Ru 6.765 0.772 5.363", "Ru 0.005 7.792 5.343", "Ru 1.359 5.459 5.361", "Ru 2.699 -1.554 5.315", "Ru 4.046 5.482 5.360", "Ru 5.408 -1.552 5.318", "Ru 6.745 -3.887 5.358", "Ru 0.010 3.115 5.347", "Ru 2.681 1.568 7.503", "Ru 4.060 3.910 7.530", "Ru 5.436 1.566 7.536", "Ru 6.739 3.899 7.525", "Ru 0.002 6.241 7.495", "Ru 1.339 -0.778 7.504", "Ru 2.691 6.227 7.507", "Al 4.019 -0.769 7.482", "Ru 5.394 -3.109 7.480", "Ru 6.755 -0.783 7.477", "Ru -0.014 1.571 7.507", "Ru 1.329 3.924 7.505", "Ru 1.353 0.776 9.604", "Ru 2.690 3.126 9.603", "Ru 4.071 0.758 9.643", "Ru 5.403 3.116 9.627", "Ru 6.758 0.779 9.643", "Ru -0.003 7.794 9.660", "Ru 1.352 5.455 9.642", "Ru 2.705 -1.563 9.681", "Ru 4.033 5.458 9.653", "Al 5.434 -1.582 9.677", "Ru 6.773 -3.908 9.650", "Ru 0.024 3.104 9.654", "Al 2.706 1.569 11.737", "Ru 4.066 3.905 11.787", "Ru 5.424 1.565 11.780", "Ru 6.753 3.893 11.771", "Ru -0.012 6.240 11.748", "Ru 1.354 -0.780 11.778", "Ru 2.704 6.238 11.795", "Ru 4.053 -0.791 11.823", "Ru 5.406 -3.129 11.824", "Ru 6.762 -0.779 11.832", "Ru -0.016 1.564 11.794", "Ru 1.337 3.905 11.800"]}, "run_times": ["r²SCAN relaxation of the perfect crystal, in the DFT code (2 atoms): 19 s on 8 vCPUs (AMD EPYC).", "r²SCAN relaxation and single point of the perfect alloy, in the DFT code, 3 runs (72 atoms): 540 to 763 s each on 16 vCPUs (AMD EPYC).", "r²SCAN relaxation and single point of the alloy, slipped on one plane, in the DFT code, 18 runs (72 atoms): 559 to 1,026 s each on 16 vCPUs (AMD EPYC).", "PBEsol search for the perfect crystal's volume, in the DFT code (2 atoms): 7 s on 8 vCPUs (AMD EPYC).", "PBEsol single points on r²SCAN's structures, in the DFT code, 7 runs (72 atoms): 166 to 231 s each on 16 vCPUs (AMD EPYC).", "RPBE search for the perfect crystal's volume, in the DFT code (2 atoms): 9 s on 8 vCPUs (AMD EPYC).", "RPBE single points on r²SCAN's structures, in the DFT code, 7 runs (72 atoms): 207 to 275 s each on 16 vCPUs (AMD EPYC)."]}